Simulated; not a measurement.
{"formula": "C13H12BrF3O2", "space_group": "P2_1", "property": "effective masses", "method": {"name": "r²SCAN+rVV10 without spin–orbit coupling or phonons, as the bare bands' conductivity masses, averaged over each edge's carriers at 300 K", "program": "The DFT code and BoltzTraP2 26.3.1"}, "notes": ["A carrier's mass is the harmonic mean over directions.", "The distance to the next band is the least at one k-point, among the states within 0.1 eV of the edge.", "A density-of-states mass gives the effective density of states at 300 K, and can lie under the conductivity mass where a band isn't parabolic.", "Values are capped at 50 mₑ. A heavier mass is only rough, and the interpolation's noise can make it far too light.", "Coordinates of k are in the reciprocal axes of the conventional cell.", "The remaining notes are on the crystal's structure and ground state.", "In a crystal of molecules, the gap in r²SCAN+rVV10 was typically 35 to 45% narrower than by G₀W₀ in our tests."], "structure": {"cell": {"a": 5.624, "b": 7.421, "c": 15.333, "beta": 100.75}, "sites": [["C", "2a", 0.0212, 0.0072, 0.3204], ["C", "2a", 0.0372, 0.9712, -0.0011], ["C", "2a", 0.0486, 0.6781, 0.634], ["C", "2a", 0.0496, 1, 0.1596], ["C", "2a", 0.135, 0.0573, 0.2421], ["C", "2a", 0.133, 0.9942, 0.9224], ["C", "2a", 0.1608, 0.0288, 0.0821], ["C", "2a", 0.2063, 0.9014, 0.388], ["C", "2a", 0.2548, 0.7133, 0.3572], ["C", "2a", 0.3582, 0.0748, 0.9301], ["C", "2a", 0.3878, 0.1103, 0.0871], ["C", "2a", 0.4839, 0.6282, 0.4046], ["C", "2a", 0.4861, 0.1341, 0.0115], ["H", "2a", 0.0356, 0.9486, 0.8585], ["H", "2a", 0.1179, 0.423, 0.8525], ["H", "2a", 0.137, 0.4055, 0.006], ["H", "2a", 0.1407, 0.8865, 0.4507], ["H", "2a", 0.1569, 0.2962, 0.7242], ["H", "2a", 0.3015, 0.1347, 0.258], ["H", "2a", 0.3784, 0.9736, 0.4031], ["H", "2a", 0.3387, 0.6968, 0.9844], ["H", "2a", 0.3632, 0.203, 0.6124], ["H", "2a", 0.4965, 0.6428, 0.4761], ["H", "2a", 0.4914, 0.1541, 0.1503], ["H", "2a", 0.4938, 0.4874, 0.3861], ["O", "2a", 0.1155, 0.6371, 0.2983], ["O", "2a", 0.1991, 0.4137, 0.7028], ["Br", "2a", 0.508, 0.0964, 0.8295], ["F", "2a", 0.1541, 0.6374, 0.5638], ["F", "2a", 0.1465, 0.2797, 0.398], ["F", "2a", 0.2057, 0.7802, 0.6887]], "relaxed_in": "r²SCAN+rVV10", "starting_structure": "a measured one from the Crystallography Open Database"}, "values": {"electron_mass_mₑ": 13, "electron_masses_by_direction_mₑ": {"at 13° from a": 10, "along b": 12, "at 13° from the normal to the ab plane": 18}, "electron_density_of_states_mass_mₑ": 8.5, "effective_density_of_conduction_states_at_300_K_per_cm3": 6.2e+20, "conduction_bottom_at": "Γ", "distance_to_the_next_conduction_band_eV": 0.0, "hole_mass_mₑ": 19, "hole_masses_by_direction_mₑ": {"along b": 9.2, "at 6° from a": 25, "at 6° from the normal to the ab plane": "over 50"}, "hole_density_of_states_mass_mₑ": 13, "effective_density_of_valence_states_at_300_K_per_cm3": 1.1e+21, "valence_top_at": "near k = (0.24, 0, −0.48)", "distance_to_the_next_valence_band_eV": 0.0}, "ground_state": {"method": "r²SCAN+rVV10", "program": "dft", "energy_above_hull_meV_per_atom": 236, "magnetic_order": "none"}, "notes_on_the_results": {"notes": ["Holes, whose edge lies at a point near k = (0.24, 0, −0.48): 9.21 mₑ along b, 25.2 at 6° from a and 82 at 6° from the normal to the ab plane, with a harmonic mean of 18.7. Their density-of-states mass, with all bands and valleys, is 12.5 mₑ. At the edge's own wavevector, the next band lies 0.15 eV lower. Among the states within 0.1 eV of the edge, that vertical distance falls to zero.", "The remaining notes are on the crystal's structure and ground state.", "Its volume ends 9% smaller than in the measured structure from which it began. The calculation leaves out thermal and zero-point expansion."], "on_the_method": {"known_error": "We have no test on crystals of molecules or on bands as narrow as its electrons' and holes', whose masses depend strongly on the functional, and whose real carriers often hop as small polarons."}}, "run_times": {"this_property": ["r²SCAN+rVV10 single point with band energies, 6 runs (62 atoms, 16 k-points): from 7 s (bands at 2 k-points) to 5.1 min (bands at 320 k-points) on 16 vCPUs, summing to 12 min.", "BoltzTraP2, band interpolation and Boltzmann transport (62 atoms, 6 bands, 231 irreducible k-points): 3 s on 4 vCPUs (AMD EPYC).", "Together these used 3.1 vCPU-hours."]}}